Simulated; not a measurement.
{"series": "On β-ZrF₄(-111), a compound of Al hands one Cl to one Zr atom, and leaves with one of the surface's halogen atoms", "what_changes": "the ligands that stay", "about": "These values are gathered from the members' own records, and the series may have further members that aren't given here. A pair of members is compared in the methods that have both. The methods disagree on it if two put it in opposite orders, each by more than any stated margin, and it's otherwise too close to tell if one is within that margin. Signs are counted likewise. A percentage is null where the mean size is within the margin. Agreement between methods doesn't show that they're right.", "quantities": [{"quantity": "the adsorption energy, in eV", "methods_and_checks": ["A model of a step in thermal atomic layer etching. Materials and reagents are varied systematically, so this pair needn't be a known or workable etch. A star marks what is bound to the surface. Each gas is the one written molecule, though some would condense or form dimers, as those of Al and Ga do strongly. Plane-wave PAW DFT on slabs in the DFT code, with no zero-point terms. A learned potential proposed the structures, r²SCAN+rVV10 converged them, and any other method is a single point on those. This sort missed our check against the temperatures at which chlorosilanes begin to exchange Cl for F on fluoride powders, which tests only an order. Over 14 cases, the path's highest point over the free reagent in r²SCAN+rVV10 put 16 of 22 like pairs (73%) in the measured order, where the mark was 75% and chance gives 50%. No other reagent or sort of surface was tested. Si(CH₃)₄, which doesn't react, lay above SiCl₄ on 5 of the 5 fluorides that have both values, where the mark was 5 of 6. No single step's measured barrier was found. RPBE has no dispersion term, so can put a state that dispersion binds, as it does a large adsorbed molecule, far too high. The methods' agreement is therefore also counted without it. A search with twice the effort and another seed led DFT to a highest saddle or a product over 0.1 eV lower in 8 of 28 repeated cases (by up to 1.19 eV), and to another sort of outcome in 3. On bare oxides alone, it found a lower one in 4 of 7. "], "members": [{"member": "AlCl(CH₃)₂", "note": "F* + AlCl(CH₃)₂ → Cl* + AlF(CH₃)₂. The gas is bound as an adduct, by its Al to the surface's F. Its own record lists a doubt.", "r²SCAN+rVV10": -1.33, "HSE06-D3(BJ)": -1.33, "rev-vdW-DF2": -1.05, "RPBE": -0.06, "ωB97M-V": -1.34}, {"member": "AlCl₂(CH₃)", "note": "F* + AlCl₂(CH₃) → Cl* + AlFCl(CH₃). The gas is bound as an adduct, by its Al to the surface's F. Its own record lists a doubt.", "r²SCAN+rVV10": -1.7, "HSE06-D3(BJ)": -1.62, "rev-vdW-DF2": -1.31, "RPBE": -0.09, "ωB97M-V": -1.64}], "agreement": {"margin": 0.03, "all methods but RPBE": {"on_each_member's_sign": {"agree": 2, "disagree": 0}, "on_each_pair's_order": {"agree": 1, "disagree": 0}}, "all methods": {"on_each_member's_sign": {"agree": 2, "disagree": 0}, "on_each_pair's_order": {"agree": 0, "disagree": 0, "too_close_to_tell": 1}}, "HSE06-D3(BJ) against r²SCAN+rVV10": {"on_each_member's_sign": {"agree": 2, "disagree": 0}, "on_each_pair's_order": {"agree": 1, "disagree": 0}, "mean_difference": 0.04, "mean_absolute_difference_as_percent_of_the_mean_size": 2.6, "mean_absolute_difference_in_changes_between_members_as_percent_of_their_mean_size": 21.6}, "rev-vdW-DF2 against r²SCAN+rVV10": {"on_each_member's_sign": {"agree": 2, "disagree": 0}, "on_each_pair's_order": {"agree": 1, "disagree": 0}, "mean_difference": 0.335, "mean_absolute_difference_as_percent_of_the_mean_size": 22.1, "mean_absolute_difference_in_changes_between_members_as_percent_of_their_mean_size": 29.7}, "ωB97M-V against r²SCAN+rVV10": {"on_each_member's_sign": {"agree": 2, "disagree": 0}, "on_each_pair's_order": {"agree": 1, "disagree": 0}, "mean_difference": 0.025, "mean_absolute_difference_as_percent_of_the_mean_size": 2.3, "mean_absolute_difference_in_changes_between_members_as_percent_of_their_mean_size": 18.9}, "RPBE against r²SCAN+rVV10": {"on_each_member's_sign": {"agree": 2, "disagree": 0}, "on_each_pair's_order": {"agree": 0, "disagree": 0, "too_close_to_tell": 1}, "mean_difference": 1.44, "mean_absolute_difference_as_percent_of_the_mean_size": 95.0, "mean_absolute_difference_in_changes_between_members_as_percent_of_their_mean_size": 91.9}}}, {"quantity": "the reaction energy, in eV", "methods_and_checks": ["A model of a step in thermal atomic layer etching. Materials and reagents are varied systematically, so this pair needn't be a known or workable etch. A star marks what is bound to the surface. Each gas is the one written molecule, though some would condense or form dimers, as those of Al and Ga do strongly. Plane-wave PAW DFT on slabs in the DFT code, with no zero-point terms. A learned potential proposed the structures, r²SCAN+rVV10 converged them, and any other method is a single point on those. This sort missed our check against the temperatures at which chlorosilanes begin to exchange Cl for F on fluoride powders, which tests only an order. Over 14 cases, the path's highest point over the free reagent in r²SCAN+rVV10 put 16 of 22 like pairs (73%) in the measured order, where the mark was 75% and chance gives 50%. No other reagent or sort of surface was tested. Si(CH₃)₄, which doesn't react, lay above SiCl₄ on 5 of the 5 fluorides that have both values, where the mark was 5 of 6. No single step's measured barrier was found. RPBE has no dispersion term, so can put a state that dispersion binds, as it does a large adsorbed molecule, far too high. The methods' agreement is therefore also counted without it. A search with twice the effort and another seed led DFT to a highest saddle or a product over 0.1 eV lower in 8 of 28 repeated cases (by up to 1.19 eV), and to another sort of outcome in 3. On bare oxides alone, it found a lower one in 4 of 7. "], "members": [{"member": "AlCl(CH₃)₂", "note": "F* + AlCl(CH₃)₂ → Cl* + AlF(CH₃)₂. Its own record lists a doubt.", "r²SCAN+rVV10": 0.05, "HSE06-D3(BJ)": 0.05, "rev-vdW-DF2": 0.05, "RPBE": 0.14, "ωB97M-V": 0.08}, {"member": "AlCl₂(CH₃)", "note": "F* + AlCl₂(CH₃) → Cl* + AlFCl(CH₃). Its own record lists a doubt.", "r²SCAN+rVV10": 0.03, "HSE06-D3(BJ)": 0.03, "rev-vdW-DF2": 0.03, "RPBE": 0.12, "ωB97M-V": 0.06}], "agreement": {"margin": 0.03, "all methods but RPBE": {"on_each_member's_sign": {"agree": 1, "disagree": 0, "too_close_to_tell": 1}, "on_each_pair's_order": {"agree": 0, "disagree": 0, "too_close_to_tell": 1}}, "all methods": {"on_each_member's_sign": {"agree": 1, "disagree": 0, "too_close_to_tell": 1}, "on_each_pair's_order": {"agree": 0, "disagree": 0, "too_close_to_tell": 1}}, "HSE06-D3(BJ) against r²SCAN+rVV10": {"on_each_member's_sign": {"agree": 1, "disagree": 0, "too_close_to_tell": 1}, "on_each_pair's_order": {"agree": 0, "disagree": 0, "too_close_to_tell": 1}, "mean_difference": 0.0, "mean_absolute_difference_as_percent_of_the_mean_size": 0.0, "mean_absolute_difference_in_changes_between_members_as_percent_of_their_mean_size": null}, "rev-vdW-DF2 against r²SCAN+rVV10": {"on_each_member's_sign": {"agree": 1, "disagree": 0, "too_close_to_tell": 1}, "on_each_pair's_order": {"agree": 0, "disagree": 0, "too_close_to_tell": 1}, "mean_difference": 0.0, "mean_absolute_difference_as_percent_of_the_mean_size": 0.0, "mean_absolute_difference_in_changes_between_members_as_percent_of_their_mean_size": null}, "ωB97M-V against r²SCAN+rVV10": {"on_each_member's_sign": {"agree": 1, "disagree": 0, "too_close_to_tell": 1}, "on_each_pair's_order": {"agree": 0, "disagree": 0, "too_close_to_tell": 1}, "mean_difference": 0.03, "mean_absolute_difference_as_percent_of_the_mean_size": 75.0, "mean_absolute_difference_in_changes_between_members_as_percent_of_their_mean_size": null}, "RPBE against r²SCAN+rVV10": {"on_each_member's_sign": {"agree": 1, "disagree": 0, "too_close_to_tell": 1}, "on_each_pair's_order": {"agree": 0, "disagree": 0, "too_close_to_tell": 1}, "mean_difference": 0.09, "mean_absolute_difference_as_percent_of_the_mean_size": 225.0, "mean_absolute_difference_in_changes_between_members_as_percent_of_their_mean_size": null}}}]}